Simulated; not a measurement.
{"formula": "Nb9O21(PO4)", "space_group": "I-4", "property": "second-order optical susceptibility", "method": {"name": "r²SCAN perturbation theory to third order, for the electrons at low frequency with the ions held", "program": "The DFT code, with our own scripts for the figures over directions", "known_error": "In our tests on 17 crystals with gaps over 1.5 eV in r²SCAN, a main entry was typically 15% from the one measured with infrared light and at worst 3 times it, in NaNO₂, and small entries were far rougher."}, "notes": ["The response has local fields but no excitons, and keeps r²SCAN's own gap, which is about 2.7 eV on its k-mesh, though a mesh can miss the band edges.", "d is half of χ⁽²⁾, in Voigt's notation with x, y and z along a, b and c. Symmetry, and Kleinman's at low frequency, gives the entries that aren't listed, and all change sign in the inverted crystal.", "A powder's d is Kurtz and Perry's root mean square over orientations, which ignores phase matching. The largest d is a size, without its sign.", "Miller's ratio is the powder's d over the cube of the mean linear susceptibility.", "The remaining notes are on the crystal's structure and ground state.", "The gap in r²SCAN is typically 20 to 30% too narrow, by our tests."], "caution": "Some of these results are doubtful; see the notes after them.", "structure": {"cell": {"a": 15.671, "c": 3.823}, "sites": [["Nb", "2a", 0, 0, 0], ["Nb", "8g", 0.1093, 0.2181, -0.0068], ["Nb", "8g", 0.1131, 0.6709, -0.0036], ["P", "2c", 0, 0.5, 0.25], ["O", "2b", 0, 0, 0.5], ["O", "8g", 0.0106, 0.7198, -0.0097], ["O", "8g", 0.0508, 0.4352, 0.469], ["O", "8g", 0.053, 0.116, -0.0023], ["O", "8g", 0.1128, 0.252, 0.4912], ["O", "8g", 0.1554, 0.3553, -0.0095], ["O", "8g", 0.1753, 0.7799, 0.0175]], "relaxed_in": "r²SCAN", "starting_structure": "a measured one from the Crystallography Open Database"}, "values": {"powder_d_pm_per_V": 0.74, "largest_d_with_pump_and_harmonic_polarised_alike_pm_per_V": 1.01, "light_polarised_for_that_d": "at θ = 55° from z and φ = −21° from x", "d_pm_per_V": {"d31": -0.65, "d14": 0.59}, "refractive_indices_for_light_polarised": {"across c": 2.223, "along c": 2.252}, "miller_ratio_pm_per_V": 0.012}, "ground_state": {"method": "r²SCAN", "program": "dft", "energy_above_hull_meV_per_atom": 0, "magnetic_order": "none"}, "notes_on_the_results": {"notes": ["A vibration at Γ is imaginary, at 150i cm⁻¹, so in r²SCAN the crystal would distort, unless zero-point motion or heat holds it. The values are for the structure as it stands."]}, "run_times": {"this_property": ["r²SCAN DFPT Raman tensors and χ⁽²⁾ with their ground state (35 atoms, 24 k-points, 81-point k-mesh for the density and further k-points of its own for the field's response): 7.7 min on 16 vCPUs (Intel Xeon)."]}}